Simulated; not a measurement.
{"formula": "Sc2GeTe4", "space_group": "C2/m", "property": "point defect", "of": {"defect": "As on Ge's site"}, "method": {"name": "r²SCAN+rVV10 supercell at one k-point, searched from several starting structures in PBEsol, corrected for its size, and set against HSE06's band edges", "program": "VASP 6.6.1, with our DFT code for the band edges and the permittivity, and pydefect 0.10.1 for the correction"}, "notes": ["Charges from +1 to −1 were calculated, in a supercell of 56 atoms whose images lie 11.0 Å apart. There, at one mean-value k-point, away from Γ, VASP relaxed eleven defect structures with PBEsol, and then, with r²SCAN+rVV10, the best at each charge that the defect held. A relaxation stops, often at its first step in the second functional, once it is predicted to gain under 4 meV more in the first or 8 meV in the second, and that gain is counted. One that runs out of steps may have up to 50 meV left. The size correction (after Kumagai and Oba) uses a static permittivity of 24 to 72 by axis.", "Only the nearest neighbours are listed, so longer bonds may be left out.", "The remaining notes are on the crystal's structure and ground state.", "With spin–orbit coupling a gap in r²SCAN+rVV10 is usually too narrow, so it needn't be nearer the real one than the gap without."], "caution": "Some of these results are doubtful; see the notes after them.", "values": {"host_band_gap_eV": 0.8, "stable_charges": [1, -1], "further_charges_may_be_stable": true, "transition_levels": [{"charges": "+1/-1", "above_valence_band_eV": 0.57, "below_conduction_band_eV": 0.23}], "formation_energy_with_fermi_level_at_valence_band_top_eV": {"+1": 0.22, "0": 0.88, "-1": 1.37}, "formation_energy_with_fermi_level_in_mid_gap_eV": 0.62, "growth_for_these_energies": {"favours_the_defect": "most", "chemical_potentials_from_elements_at_0_K_eV": {"As": -0.02, "Ge": -0.14}, "in_equilibrium_with": ["the phases into which the crystal would decompose, in its place", "elemental Te", "solid GeTe from Alexandria", "solid GeAs₂ from the Materials Project"]}, "capture_of_a_carrier": {"charge_before": -1, "captures": "hole", "zero_phonon_line_eV": 0.48, "relaxation_energy_eV": 0.2, "mean_phonon_energy_meV": 25, "huang_rhys_factor": 7.9, "classical_barrier_to_nonradiative_capture_eV": 0.1, "emission_peak_if_radiative_eV": 0.29, "emission_width_at_300_K_eV": 0.25}}, "structure": {"cell": {"a": 15.418, "b": 4.139, "c": 7.21, "beta": 116.27}, "sites": [["Sc", "4i", 0.2596, 0, 0.2782], ["Ge", "2a", 0, 0, 0], ["Te", "4i", 0.1211, 0, 0.4554], ["Te", "4i", 0.3653, 0, 0.0242]], "relaxed_in": "r²SCAN+rVV10", "starting_structure": "a calculated one from the Alexandria database"}, "ground_state": {"method": "r²SCAN+rVV10", "program": "our DFT code", "energy_above_hull_meV_per_atom": 52, "magnetic_order": "none"}, "notes_on_the_results": {"notes": ["Aligned by the mean electrostatic potential, HSE06's valence-band top lies 0.12 eV below r²SCAN+rVV10's, and its conduction-band bottom 0.21 eV above r²SCAN+rVV10's, whose gap is 0.47 eV with the supercell's settings. These values leave out spin–orbit coupling, which narrows the ground state's gap by 0.12 eV. Unless it is said below, a deep level stays put while those edges move, so its depth changes by that edge's shift.", "The level (+1/−1) takes more than one electron at once, but there the charge 0 lies 0.09 eV higher, so near that a negative U isn't shown.", "At a charge of +1, it has 6 Te at 2.92 to 2.95 Å and 2 Sc at 3.61 Å, where Ge had 6 Te at 2.99 Å and 2 Sc at 3.60 Å. At a charge of −1, it has 1 Sc at 2.62 Å and 3 Te at 2.74 to 2.77 Å, where Ge had 6 Te at 2.99 Å and 2 Sc at 3.60 Å (of which 1 Sc is now 4.34 Å away and 3 Te are now 3.55 to 3.60 Å away), and lies 0.9 Å off the site.", "These energies put the crystal 52 meV per atom above its competing phases of other formulas, so it is taken as level with them, which narrows the chemical potentials' range or fixes them.", "At a charge of −1 the defect can capture a hole from the valence-band top, which frees 0.48 eV. The atoms then move, by 3.0 amu^½ Å in mass-weighted distance, and give 0.20 eV to phonons, so the emission peaks at 0.29 eV. Of that relaxation, 0.04 eV is the correction for the cell's size, mostly for the ions' polarisation beyond it. The motion and its forces are only those within the cell. By the forces that set off that motion, the phonons' mean energy is 25 meV, and so the Huang–Rhys factor is 7.9. That makes the band 0.17 eV wide at half its height in the cold, and 0.25 eV at 300 K. The two states' parabolas cross 0.10 eV up, which is the classical barrier to capture without light. Any error in HSE06's gap passes into these energies. This capture is at the level (0/−1), 0.48 eV above the valence-band top and 0.32 eV below the conduction-band bottom. That isn't among the levels above, since the state at a charge of 0 misses being stable by 0.09 eV where it comes nearest. In that state, with one unpaired electron and 48% of the atoms' spin on one Sc and one As, it has 3 Te at 2.74 to 2.78 Å and 1 Sc at 2.88 Å, where Ge had 6 Te at 2.99 Å and 2 Sc at 3.60 Å (of which 1 Sc is now 4.12 Å away and 3 Te are now 3.38 Å away), and lies 0.6 Å off the site. Stiff modes rule the phonons' mean energy, so the Huang–Rhys factor is a lower bound. In our tests in GaN, this method's emission peaks were 0.15 to 0.9 eV too low.", "No growth is in equilibrium with so unstable a crystal. Its own atoms' chemical potentials are on average 0.05 eV higher than those that are used, and one element's may be many times that, which would shift the formation energies, but not the levels.", "The remaining notes are on the crystal's structure and ground state.", "In r²SCAN+rVV10, a gap as narrow as this crystal's is often half the real one, or less."], "on_the_method": {"known_error": "Twenty donors' levels were 0.15 eV from measured ones on average, but the seven deeper than 0.1 eV were 0.4 off and the worst 1.4; formation energies were 0.5 eV off for Schottky and Frenkel pairs, nearly all in halides, and a like calculation of neutral oxygen vacancies was 0.8 eV off."}}, "run_times": {"this_property": ["Our DFT code, r²SCAN single point, 2 runs (7 atoms): 8 s (48 k-points) and 14 s (200 k-points) on 4 vCPUs.", "Our DFT code, r²SCAN single point with band energies, 3 runs (7 atoms, 135 k-points): from 15 s (bands at 205 k-points) to 39 s (bands at 52 k-points) on 4 vCPUs, summing to 74 s.", "Our DFT code, HSE06 single point with band energies (7 atoms, 80 k-points, bands at 5 k-points): 1.9 min on 16 vCPUs (AMD EPYC).", "Our DFT code, r²SCAN single point with band energies (7 atoms, 108 k-points, bands at 4 k-points): 11 s on 4 vCPUs (AMD EPYC).", "Our DFT code, r²SCAN DFPT Γ-point phonons, permittivity and Born charges with their ground state (7 atoms, 135 k-points, 525-point k-mesh for the density and further k-points of its own for the field's response): 1.7 min on 16 vCPUs (Intel Xeon).", "pydefect, finite-size charge corrections, 11 runs: 2 s each on 4 vCPUs (AMD EPYC), summing to 22 s.", "Its runs, timed or not, include those on the perfect crystal, and any on an element, but not those behind its hull of competing phases."]}}